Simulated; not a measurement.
{"formula": "VCr3Pt12", "space_group": "P4/mmm", "property": "plasma frequency and Fermi velocity", "method": {"name": "r²SCAN", "program": "The DFT code and BoltzTraP2 26.3.1", "known_error": "In our tests on 28 metals, its plasma frequencies missed the measured ones by 13% in the median and were mostly too high, most of all in the magnets Fe and FeSn, at 1.7 and 2.6 times the measured."}, "notes": ["BoltzTraP2 interpolated the bands from 10584 irreducible k-points. The sums over the Fermi surface are at 300 K, without spin–orbit coupling. The plasma frequency is Drude's, unscreened. All electrons are taken to have one mean free path λ, which isn't calculated. Correlations that make electrons heavier are left out.", "These are the figures of the magnetic order that is given, and can change much with that order.", "The remaining notes are on the crystal's structure and ground state.", "r²SCAN can give a metal moments that are too large, or that the real one lacks, and can choose the wrong order."], "values": {"plasma_frequency_eV": 4.4, "rms_fermi_velocity_1e5_m_per_s": 3.02, "resistivity_times_mean_free_path_1e-16_ohm_m2": 8.88, "lowest_plasma_frequency_eV": 3.83, "highest_plasma_frequency_eV": 4.65, "resistivity_times_mean_free_path_along_best_axis_1e-16_ohm_m2": 7.87, "resistivity_times_mean_free_path_along_worst_axis_1e-16_ohm_m2": 11.9, "spin_polarisation_of_current_percent": 14}, "structure": {"cell": {"a": 3.894, "c": 15.601}, "sites": [["V", "1a", 0, 0, 0], ["Cr", "1b", 0, 0, 0.5], ["Cr", "2g", 0, 0, 0.2513], ["Pt", "1c", 0.5, 0.5, 0], ["Pt", "1d", 0.5, 0.5, 0.5], ["Pt", "2h", 0.5, 0.5, 0.2491], ["Pt", "4i", 0, 0.5, 0.123], ["Pt", "4i", 0, 0.5, 0.3753]], "relaxed_in": "r²SCAN", "starting_structure": "a calculated one from the Alexandria database"}, "ground_state": {"method": "r²SCAN", "program": "dft", "energy_above_hull_meV_per_atom": 0, "magnetic_order": "ferromagnetic"}, "notes_on_the_results": {"notes": ["The plasma frequency is 4.65 eV in the ab plane and 3.83 along c, with a root mean square of 4.40.", "The resistivity times λ is 7.87 × 10⁻¹⁶ Ω m² in the ab plane and 11.9 along c, with a harmonic mean of 8.88.", "The mean plasma frequency is 3.31 eV for the majority spin and 2.89 eV for the minority spin, which add in squares. In these sums the two spins have 0.90 and 0.30 states per eV and atom, with root-mean-square velocities of 2.63 and 3.98 × 10⁵ m/s. With one relaxation time, the current's spin polarisation is 14%, in favour of the majority spin."]}, "run_times": {"this_property": ["r²SCAN single point with band energies, 78 runs (16 atoms, 864 k-points, spin-polarised): from 45 s (bands at 44 k-points) to 4.5 min (bands at 271 k-points) on 16 vCPUs, summing to 1.8 h.", "BoltzTraP2, band interpolation and Boltzmann transport, 5 runs (16 atoms): from 7 s (36 bands, 44 irreducible k-points) to 35 s (36 bands, 1,467 irreducible k-points) on 4 vCPUs (Intel Xeon), summing to 77 s.", "BoltzTraP2, band interpolation and Boltzmann transport, 2 runs (16 atoms, 36 bands): 89 s (3,900 irreducible k-points) and 11 min (10,584 irreducible k-points) on 32 vCPUs.", "Together these used 36 vCPU-hours."]}}